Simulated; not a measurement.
{"formula": "C16H11ClN2OS2", "space_group": "P-1", "property": "band gap", "method": {"name": "HSE06, without phonons or spin–orbit coupling, but for the values that name the coupling", "program": "dft", "known_error": ""}, "notes": ["HSE06's band edges were sought on its k-mesh, at points where the ground state's bands lie at or near their edges, and where its own levels pointed to a narrower gap. So a place that symmetry doesn't fix is usually taken from those bands, and is only rough.", "Coordinates of k are in the reciprocal axes of the conventional cell."], "structure": {"cell": {"a": 7.981, "b": 8.812, "c": 12.142, "alpha": 104.5, "beta": 93.13, "gamma": 113.71}, "sites": [["C", "2i", 0.0367, 0.3267, 0.2898], ["C", "2i", 0.0426, 0.1847, 0.2111], ["C", "2i", 0.1668, 0.2174, 0.5551], ["C", "2i", 0.1716, 0.2896, 0.6714], ["C", "2i", 0.2019, 0.458, 0.357], ["C", "2i", 0.2112, 0.1753, 0.1986], ["C", "2i", 0.2188, 0.0268, 0.11], ["C", "2i", 0.2413, 0.7175, 0.0653], ["C", "2i", 0.2549, 0.1097, 0.5211], ["C", "2i", 0.2531, 0.4755, 0.9332], ["C", "2i", 0.2601, 0.2489, 0.7546], ["C", "2i", 0.2636, 0.3106, 0.8799], ["C", "2i", 0.3448, 0.0704, 0.6038], ["C", "2i", 0.3438, 0.1367, 0.7197], ["C", "2i", 0.371, 0.45, 0.348], ["C", "2i", 0.3749, 0.3086, 0.2682], ["H", "2i", 0.0856, 0.9181, 0.8424], ["H", "2i", 0.0939, 0.6643, 0.7029], ["H", "2i", 0.0937, 0.2448, 0.4905], ["H", "2i", 0.1036, 0.3737, 0.6975], ["H", "2i", 0.097, 0.9606, 0.0417], ["H", "2i", 0.252, 0.0555, 0.4301], ["H", "2i", 0.3434, 0.0677, 0.0715], ["H", "2i", 0.4087, 0.1037, 0.785], ["H", "2i", 0.4146, 0.9875, 0.5782], ["H", "2i", 0.4975, 0.5542, 0.4016], ["H", "2i", 0.5073, 0.3042, 0.2582], ["O", "2i", 0.2794, 0.228, 0.9445], ["N", "2i", 0.2568, 0.7357, 0.9606], ["N", "2i", 0.2629, 0.5969, 0.8867], ["S", "2i", 0.2225, 0.8672, 0.1806], ["S", "2i", 0.2365, 0.5258, 0.0789], ["Cl", "2i", 0.2007, 0.6391, 0.4552]], "relaxed_in": "r²SCAN+rVV10", "starting_structure": "a measured one from the Crystallography Open Database"}, "values": {"band_gap_eV": 3.14, "gap_type": "indirect", "valence_top_at": "near k = (−0.25, 0.1, 0.13)", "conduction_bottom_at": "zone-boundary point k = (0, 0.5, −0.5)", "least_direct_gap_eV": 3.18, "least_direct_gap_at": "Γ", "band_gap_with_spin_orbit_eV": 3.14}, "ground_state": {"method": "r²SCAN+rVV10", "program": "dft", "energy_above_hull_meV_per_atom": 301, "band_gap_eV": 2.37, "magnetic_order": "none"}, "notes_on_the_results": {"notes": ["Spin–orbit coupling doesn't change the gap in r²SCAN on this structure, and so is taken not to change HSE06's.", "The remaining notes are on the crystal's structure and ground state.", "Its volume ends 7% smaller than in the measured structure from which it began. The calculation leaves out thermal and zero-point expansion."]}, "run_times": {"this_property": ["HSE06 single point with band energies (66 atoms, 12 k-points, bands at 7 k-points): 1.8 min on 32 vCPUs (Intel Xeon).", "r²SCAN single point, 2 runs (66 atoms): 16 s (18 k-points) and 39 s (60 k-points) on 16 vCPUs (Intel Xeon).", "r²SCAN single point with band energies, 2 runs (66 atoms, 18 k-points): 15 s (bands at 45 k-points) and 28 s (bands at 95 k-points) on 16 vCPUs (AMD EPYC).", "r²SCAN+SOC single point with band energies (66 atoms, 18 k-points, with a search for the band edges over many further k-points): 27 s on 16 vCPUs (AMD EPYC).", "Together these used 92 vCPU-minutes.", "Of these, the runs added for a study of the band edges with spin–orbit coupling (methods run: r²SCAN, r²SCAN+SOC) used 33 vCPU-minutes.", "A calculation may also rest on runs that weren't added for it."]}}